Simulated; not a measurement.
{"formula": "Sc4NiIn3", "space_group": "P4/mmm", "property": "magnetic moments under pressure", "method": {"name": "r²SCAN, from cells of slightly less and more volume with the shape and atoms relaxed, at 0 K", "program": "dft", "known_error": "In our tests of r²SCAN on three strongly magnetic metals, the net moment's fall with pressure was within 12% of the measured one in two of them, but three times too small in YFe₂, and in 29 crystals whose d ln m/d ln V was 1 or more, another meta-GGA found no magnetic order in half, and typically differed by a factor of two in the rest."}, "notes": ["The remaining notes are on the crystal's structure and ground state.", "r²SCAN can give a metal moments that are too large, or that the real one lacks, and can choose the wrong order."], "caution": "The crystal's structure or ground state is in some doubt; see the notes after the results.", "values": {"log_moment_slope_with_log_volume": 1.1, "hydrostatic_bulk_modulus_GPa": 78.9}, "structure": {"cell": {"a": 3.214, "c": 15.993}, "sites": [["Sc", "2g", 0, 0, 0.0945], ["Sc", "2g", 0, 0, 0.3645], ["Ni", "1c", 0.5, 0.5, 0], ["In", "1d", 0.5, 0.5, 0.5], ["In", "2h", 0.5, 0.5, 0.231]], "relaxed_in": "r²SCAN", "starting_structure": "a calculated one from the Alexandria database"}, "ground_state": {"method": "r²SCAN", "program": "dft", "energy_above_hull_meV_per_atom": 37, "magnetic_order": "antiferromagnetic", "kind_of_order_is_decided_in_this_method": false}, "notes_on_the_results": {"notes": ["With 2% less and more volume (steps of 0.02 in ln V), and the shape and atoms relaxed, in the same magnetic order, the pressure changes by +1.65 and −1.51 GPa, which is a bulk modulus of 78.9 GPa. Each 1% of volume changes a by 0.28% and c by 0.45%.", "The integral of the spin density's size, which is 0.15 μB per atom, changes by −2.14% when squeezed and by +2.25% when stretched, so d ln m/d ln V is 1.10.", "The remaining notes are on the crystal's structure and ground state.", "The magnetic order is undecided, since the lowest states are too close to rank with confidence."]}, "run_times": {"this_property": ["r²SCAN relaxation in a fixed cell, 7 runs (16 atoms, 256 k-points, spin-polarised): from 17 s (1 step) to 41 s (3 steps) on 16 vCPUs (AMD EPYC), summing to 2.9 min."]}}